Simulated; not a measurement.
{"formula": "K2GeO3", "space_group": "Cmc2_1", "property": "relaxed structure and formation energy", "method": {"name": "r²SCAN", "program": "dft", "known_error": "On oxides and halides in our tests, it missed measured formation enthalpies by 0.07 eV per atom and volumes by 1% on average. Its competing phases and elements may have used any of our builds. Put on one zero, their energies agreed within 0.13 meV per atom in nine of ten, but about one magnetic run in fifty ended in another state."}, "notes": ["A learned potential took the relaxation's first steps, and DFT finished it. No distortion of lower symmetry was looked for, except any that an order of spins or orbitals brings, so the crystal may be unstable against one.", "The hull is built from a list of measured and predicted phases of these elements, in the same method. Most of those were relaxed by a learned potential and then loosely by DFT, which in a few left the potential's cell as it was.", "A label such as O1 counts that element's sites, in the structure's order.", "The formation energy is relative to bcc K, diamond Ge and O₂ molecules.", "The gap in r²SCAN is typically 20 to 30% too narrow, by our tests."], "structure": {"cell": {"a": 11.909, "b": 6.827, "c": 5.332}, "sites": [["K", "8b", 0.1621, 0.1634, 0], ["Ge", "4a", 0, 0.35, 0.4656], ["O", "4a", 0, 0.422, 0.1354], ["O", "8b", 0.1241, 0.224, 0.5101]], "relaxed_in": "r²SCAN", "before_relaxation": {"source": "a calculated one, made by putting other elements into a structure from the Materials Project or the Crystallography Open Database and relaxing it with the learned potential PET-OMat", "space_group": "Cmc2_1", "cell": {"a": 12.05, "b": 6.897, "c": 5.457}, "sites": [["K", "8b", 0.1611, 0.1659, 0], ["Ge", "4a", 0, 0.3496, 0.469], ["O", "4a", 0, 0.4221, 0.1402], ["O", "8b", 0.1244, 0.2234, 0.5108]]}}, "values": {"formation_energy_eV_per_atom": -1.917, "energy_above_hull_meV_per_atom": 15, "cohesive_energy_eV_per_atom": 4.27, "band_gap_eV": 3.79, "gap_is_direct": false, "least_direct_gap_eV": 3.9, "density_g_per_cm3": 3.05, "volume_Å3_per_atom": 18.06, "magnetic_order": "none", "dimensions_of_bonding": 3, "is_polar": true, "nearest_neighbours_Å": {"Ge–O": 1.73, "K–O": 2.66}, "neighbours": {"K": "5 O at 2.66 to 2.79 Å", "Ge": "4 O (2 at 1.73, 1 at 1.80 and 1 at 1.83 Å) [GeO₄ tetrahedron, angles 105 to 118°]", "O1": "2 Ge at 1.80 and 1.83 Å (136° apart) and 2 K at 2.71 Å", "O2": "1 Ge at 1.73 Å and 4 K (1 at 2.66, 2 at 2.68 and 1 at 2.79 Å)"}, "shortest_distances_of_other_pairs_Å": {"Ge–Ge": 3.36, "K–Ge": 3.39, "K–K": 3.48}, "lowest_mixture_of_other_formulas": [{"formula": "K6Ge2O7", "space_group": "P2_1/c", "share_of_atoms": 0.625, "formation_energy_eV_per_atom": -1.876, "structure_is_from": "the Materials Project"}, {"formula": "K2Ge2O5", "space_group": "Cc", "share_of_atoms": 0.375, "formation_energy_eV_per_atom": -1.915, "structure_is_from": "the Materials Project"}], "energy_above_that_mixture_meV_per_atom": -26}, "measured": ["Measured on K2GeO3 (phase not stated): density 3.4 g/cm³ (294.65 K)."], "notes_on_the_results": {"notes": ["Through its 4 O, Ge shares corners with 2 Ge (Ge–O–Ge 136°). That count leaves out K.", "The crystal lies 15 meV per atom above another structure of this formula, one built by analogy with a form of K₂CoO₃, in space group Cmce. That structure has a formation energy of −1.932 eV per atom and 16.7 Å³ per atom, and is listed with 24 atoms in its primitive cell. On its own mesh of k-points, that structure's gap is 4.0 eV in r²SCAN.", "The relaxed crystal is itself among the listed phases, one built by analogy with a form of Na₂GeO₃.", "No moments survive from a start with parallel spins.", "The band gap is indirect, from the zone-boundary point k = (1, 0, 0) to Γ. The least direct gap lies at Γ. Here k is in the reciprocal axes of the conventional cell."]}, "run_times": {"relaxation_and_ground_state": ["The learned potential PET-MAD, first guess at the structure, which DFT may not use (12 atoms): 10 s on 4 vCPUs (AMD EPYC).", "r²SCAN single point, 2 runs (12 atoms): 14 s (48 k-points, spin-polarised) and 21 s (192 k-points) on 4 vCPUs.", "r²SCAN relaxation (12 atoms, 48 k-points, 5 steps): 34 s on 4 vCPUs (Intel Xeon Platinum 8259CL).", "r²SCAN single point with band energies, 2 runs (12 atoms, 48 k-points): 15 s (bands at 8 k-points) and 29 s (bands at 68 k-points) on 4 vCPUs (Intel Xeon).", "Together these used 8.2 vCPU-minutes."]}}